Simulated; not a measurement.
{"material": "amorphous B₀.₆Al₀.₄O₀.₉₁N₀.₃₉ on 4H-SiC", "family": "amorphous insulators on GaN and silicon carbide", "design": {"channel": "4H-SiC", "host": "B", "guest": "Al", "share": 0.4, "nitrogen": 0.3}, "what": "band alignment of amorphous B₀.₆Al₀.₄O₀.₉₁N₀.₃₉ on 4H-SiC(0001)", "method": "The line-up is the mean of 10 stacks in r²SCAN, and the insulator's edges are the median of 6 vibrating cells in dielectric-dependent PBE0. All were quenched with the learned potential PET-MAD. The channel's edges are HSE06's, with spin–orbit coupling. The code is our DFT code, but for the channel's lattice and spin–orbit shift and the permittivity, which are VASP's. The interfaces are abrupt, with no interlayer. A stack has a gap if r²SCAN gives it over 0.3 eV at its one k-point. The others are averaged in, and the barriers are unsound if they are the majority. The optical permittivity is from r²SCAN in VASP.", "check_against_measurements": {"summary": "Barriers for holes were compared with 18 photoemission values from three groups, mostly of simple oxides on GaN. A change of insulator within one group's values was 0.63 eV off, against 1.03 eV for predicting no change, but among the metal oxides alone it was hardly better than predicting no change. Barriers for electrons failed the same check (1.6 eV off, no better than no change), and oxynitrides, the interface's own dipole and the other properties are unchecked.", "properties": {"barrier for holes": {"bar": "missed, with an error in a change of 0.63 eV, where 0.5 was allowed and predicting no change gives 1.03", "least_change_taken_as_resolved": "0.65 eV"}}, "failed": {"barrier for electrons": "an error in a change of 1.63 eV, against a bar of 0.50 and 1.60 for predicting no change"}}, "known_limit": "Against 12 measured cases on GaN and SiC, ten of this method's conduction edges were within about 0.8 eV, as often high as low. MgO's was about 3 eV too low, and that of an oxide of Al and Ti 1.5 eV too high. So a change in the barrier for electrons between insulators was no better than predicting none.", "caveats": ["By our own rule, a cell is partly crystallised if its cations' strongest Bragg peak is over half a perfect crystal's. Glassy ones have 0.15 to 0.4 of it, and some lie between.", "The hybrid's gaps of these glasses can miss those of real films by about 2 eV either way. Silica's is 9.9 eV against a measured 8.9 (Afanas'ev and Stesmans, 2000), and MgO's barriers on GaN are 2.3 eV for holes and 0.1 for electrons, against a measured 1.2 and 2.8 (Supardan and colleagues, 2019)."], "percent_of_stacks_with_a_gap": 90.0, "channel_gap_ev": 3.137, "values": {"electron_barrier_ev": 2.135, "hole_barrier_ev": 1.278, "insulator_gap_ev": 6.55, "density_g_cm3": 2.281, "optical_permittivity": 2.701}, "standard_errors_of_sampling": {"electron_barrier_ev": 0.174, "hole_barrier_ev": 0.208, "insulator_gap_ev": 0.104, "density_g_cm3": 0.043, "optical_permittivity": 0.041}, "partly_crystallised_but_counted_with_the_rest": {"stacks": "0 of 10", "cells_of_the_glass": "0 of 6"}, "definitions": "The barrier for holes is the channel's valence edge less the insulator's, and that for electrons is the insulator's conduction edge less the channel's. By our own rule, the glass's valence edge passes over one filled level for every 20 anions, which in oxides usually puts it 0.2 to 0.7 eV under the highest, and with nitrogen can put it further. Its conduction edge passes over up to as many empty levels that are spread over fewer than ten atoms.", "run_times": ["r²SCAN and HSE06 on the channel's crystal in our DFT code (8 atoms): 8 s on 16 vCPUs (Intel Xeon).", "melt, quench and vibrations of the glass with PET-MAD, 6 runs (138 atoms): 3,059 to 3,346 s each on 4 vCPUs (AMD EPYC).", "r²SCAN relaxation of the glass in our DFT code, 6 runs (138 atoms): 122 to 780 s each on 16 vCPUs (AMD EPYC, Intel Xeon).", "levels of the glass in our DFT code, once with HSE06 and twice with dielectric-dependent PBE0, 6 runs (138 atoms): 186 to 564 s each on 16 vCPUs (AMD EPYC, Intel Xeon).", "melt and quench of the insulator on the channel with PET-MAD, 10 runs (305 atoms): 953 to 2,760 s each on 16 vCPUs (AMD EPYC, Intel Xeon).", "r²SCAN relaxation of the stack in our DFT code, 10 runs (401 atoms): 177 to 413 s each on 16 vCPUs (AMD EPYC, Intel Xeon)."]}